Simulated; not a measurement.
{"material": "amorphous TiO₂", "defect": "Ru in place of Ti", "method": "These results are calculated by density functional theory, in the hybrid HSE06 unless a key names another functional. The film is modelled by 6 periodic cells, with no surface, which were chosen from 8 for a low energy and a wide gap. First the learned potential PET-MAD-S 1.6 quenched them from the melt at about 50 K/ps, with springs to keep hot anions from pairing. r²SCAN then aged each by keeping whichever of over 100 local disturbances lowered it, and r²SCAN+rVV10 relaxed it to zero stress. Plain r²SCAN then relaxed its atoms once more. Each site is a random Ti atom of a cell. The film only relaxes about the defect, and isn't melted or annealed with it, so an impurity that was there during growth may be bonded otherwise. Our plane-wave PAW DFT code relaxed each charge at fixed volume and spin, first in r²SCAN (500 eV) from distorted starts and from the neighbouring charges' structures, and then in HSE06 (450 eV) from the best of those, at Γ. Spin–orbit coupling and zero-point motion are left out. Charged cells have Kumagai and Oba's correction, and vertical levels that of Gake et al., both in our own code, with the film's dielectric constants from perturbation theory in r²SCAN, at Γ in one to three of its cells.", "known_error": "In our tests, mostly on vacancies, H and main-group guests in oxides and nitrides, a site's thermodynamic level in HSE06 moved by 0.05 eV in VASP at the same structures (root mean square), by 0.2 in a cell four times as large, and by 0.2 with 60% more starts, which moved a mean of six sites by 0.1. Most hardly moved, and a few by 1 eV or more. Those starts moved HSE06's vertical levels by 0.4 eV, and formation energies in both HSE06 and r²SCAN by 0.2, apart from two sites in Si₃N₄. Where we compared them, HSE06's gaps of such cells lay from about 1.5 eV under measured ones (SiO₂ and AlN) to about 1 over (Nb₂O₅), so whether a level near an edge is in a real film's gap isn't settled.", "check_against_measurements": "In HSE06, eleven vertical levels in amorphous oxides were 0.9 eV from measured absorption, photoemission and detrapping energies (root mean square), which misses our bar of 0.6, though an absorption also has the attraction that these leave out. The error in a change was 1.2 eV, against 2.1 for predicting none. HSE06's thermodynamic levels in two silicate glasses failed against redox potentials in melts: under 80% of pairs were in order, and changes were worse than predicting none. A melt compensates each charge and these cells don't, and the errors follow the defect's charge, by about 1 eV for each unit.", "definitions": "A level is the Fermi level at which two relaxed charges are equal in energy, whatever barrier lies between them. A vertical level keeps the atoms of its first charge, and has no attraction between electron and hole. Each method's edges are its own highest filled and lowest empty levels of the same cell with nothing added. They can be tail states, and they and the film's own traps can lie on the miscoordinated atoms that a fast quench leaves. U is the level at which a charge gains an electron less that at which it loses one. It is given only at sites where every carrier is on or beside the defect, and the spin on the Ru changes in both steps with no bond between anions made or broken, so its mean needn't be the difference of the mean levels. A carrier counts as spread if under about half of it lies in a sphere of 15 atoms' volume. So small a cell can't hold a shallow, hydrogen-like state. A state with no unpaired electron is spin-restricted. Each method has its own state of each charge, which is the lowest that it found, except that one with a spread carrier has to be 0.7 eV lower to count, and one with a carrier trapped elsewhere 0.5 eV. Charges that weren't tried can be lower, as the film itself can trap further carriers. A bond is any contact within 0.45 Å of the covalent radii's sum that no third atom bridges at over 80°. Formation energies have the Fermi level at the method's own valence edge, and exchange atoms with hcp Ru and ω-Ti. They leave out what the glass itself gained, where undoing the defect shows a gain. If the Ru held all the change, its formal valence would be the charge plus 4. An atom's spin or share is that in its Voronoi cell.", "charges_tried": ["+2", "+1", "0", "−1", "−2"], "site": "3 of 6", "place_angstrom": [10.1, 7.09, 2.41], "bonds_of_the_Ti_that_was_there_in_r2scan": "O at 1.90, O at 1.94, O at 1.95, O at 1.98, O at 2.03, O at 2.05 Å", "the_host_cells_atoms_by_number_of_bonds_in_r2scan": {"O": {"2": 15, "3": 51, "4": 6}, "Ti": {"5": 11, "6": 23, "7": 2}}, "structure_before_relaxing_made_from_the_r2scan_host": {"lattice_angstrom": [[10.487, 0.106, 0.014], [0.114, 10.981, 0.241], [0.017, 0.239, 10.713]], "positions_angstrom": {"O1": [6.76, 10.45, 10.22], "O2": [5.53, 4.83, 2.28], "O3": [4.77, 5.55, 10.15], "O4": [4.25, 8.07, 8.54], "O5": [6.57, 1.28, 1.33], "O6": [2.35, 3.66, 6.35], "O7": [2.44, 10.53, 4.53], "O8": [7.01, 5.62, 9.1], "O9": [0.89, 9.74, 0.11], "O10": [2.96, 9.18, 2.09], "O11": [5.14, 6.14, 7.32], "O12": [2.54, 11.28, 7.85], "O13": [1.26, 11.02, 2.43], "O14": [10.51, 5.24, 1.99], "O15": [5.25, 8.4, 5.93], "O16": [8.03, 5.24, 6.68], "O17": [10.33, 3.77, 10.89], "O18": [1.51, 1.32, -0.18], "O19": [10.34, 4.93, 7.31], "O20": [3.52, 6.74, 1.22], "O21": [10.3, 7.32, 6.8], "O22": [0.78, 2.41, 7.95], "O23": [7.03, 9.34, 4.1], "O24": [3.74, 6.77, 4.85], "O25": [6.07, 3.58, 7.82], "O26": [4.7, 3.18, 0.64], "O27": [0.74, 2.7, 3.22], "O28": [9.84, 6.08, 9.46], "O29": [2.83, 9.12, 6.83], "O30": [0.33, 7.08, 0.6], "O31": [8.21, 10.33, 1.95], "O32": [8.21, 3.77, 2.57], "O33": [4.35, 1.87, 6.59], "O34": [9.52, 1.55, 1.7], "O35": [2.28, 6.34, 6.64], "O36": [9.49, 0.78, 10.05], "O37": [1.32, 7.17, 3.48], "O38": [3.7, 0.89, 0.93], "O39": [1.83, 5.41, 9.43], "O40": [3.73, 10.24, 10.18], "O41": [3.15, 4.97, 3.31], "O42": [10.23, 10.97, 6.58], "O43": [1.46, 1.49, 5.5], "O44": [0.58, 9.13, 5.17], "O45": [6.75, 1.93, 5.93], "O46": [3.51, 2.12, 3.72], "O47": [2.32, 4.02, 0.86], "O48": [6.95, 8.31, 8.52], "O49": [8.75, 9.08, 10.48], "O50": [0.47, 4.95, 4.96], "O51": [6.54, 6.06, 4.81], "O52": [5.69, 9.83, 1.75], "O53": [7.14, 3.56, 0.11], "O54": [5.52, 7.39, 3.0], "O55": [8.14, 7.61, 2.1], "O56": [1.34, 7.93, 8.83], "O57": [5.59, 1.83, 9.49], "O58": [9.43, 2.62, 5.8], "O59": [5.1, 4.12, 5.14], "O60": [5.49, 11.17, 4.68], "O61": [5.88, 7.73, 0.26], "O62": [5.42, 10.62, 7.65], "O63": [3.34, 3.02, 9.01], "O64": [6.24, 2.22, 3.41], "O65": [7.73, 0.83, 7.91], "O66": [9.6, 9.26, 8.29], "O67": [8.37, 7.79, 5.57], "O68": [8.86, 3.25, 8.81], "O69": [8.22, 0.63, 4.18], "O70": [10.38, 9.05, 2.5], "O71": [9.11, 6.4, 3.88], "O72": [7.87, 10.01, 6.6], "Ti73": [6.88, 0.27, 3.06], "Ti74": [0.61, 5.41, 10.81], "Ti75": [2.98, 2.71, 10.76], "Ti76": [8.49, 1.1, 5.98], "Ti77": [5.48, 0.38, 0.22], "Ti78": [4.95, 5.67, 3.89], "Ti79": [7.42, 7.51, 3.91], "Ti80": [9.43, 6.11, 5.74], "Ti81": [3.8, 7.49, 6.71], "Ti82": [4.58, 8.16, 1.65], "Ti83": [1.9, 1.37, 3.67], "Ti84": [1.07, 6.27, 8.04], "Ti85": [3.83, 9.94, 8.34], "Ti86": [7.85, 9.9, 8.75], "Ti87": [0.51, 3.39, 6.18], "Ti88": [2.47, 10.56, 0.81], "Ti89": [1.44, 9.22, 3.44], "Ti90": [6.04, 1.59, 7.64], "Ti91": [1.59, 10.61, 6.23], "Ti92": [5.01, 2.14, 4.78], "Ti93": [0.11, 8.61, 9.93], "Ti94": [6.15, 4.94, 6.49], "Ti95": [5.8, 7.1, 9.22], "Ti96": [2.7, 2.28, 7.46], "Ti97": [3.92, 4.97, 1.14], "Ti98": [9.79, -0.08, 1.13], "Ti99": [6.17, 9.84, 5.77], "Ti100": [9.58, 9.05, 6.4], "Ti101": [9.91, 3.35, 2.09], "Ti102": [5.78, 3.96, 9.72], "Ti103": [6.61, 3.27, 1.87], "Ti104": [2.11, 5.84, 4.5], "Ti105": [8.69, 4.97, 8.52], "Ti106": [7.34, 8.94, 0.95], "Ti107": [10.29, 2.3, 9.58], "Ru108": [10.1, 7.09, 2.41]}}, "gap_in_hse06_ev": 4.27, "gap_in_r2scan_ev": 3.01, "levels": [{"charges": "+2/+1", "above_valence_edge_in_hse06_ev": 1.28, "below_conduction_edge_in_hse06_ev": 2.99, "above_valence_edge_in_r2scan_ev": 0.77}, {"charges": "+1/0", "above_valence_edge_in_hse06_ev": 1.88, "below_conduction_edge_in_hse06_ev": 2.39, "above_valence_edge_in_r2scan_ev": 1.36}, {"charges": "0/−1", "above_valence_edge_in_hse06_ev": 2.75, "below_conduction_edge_in_hse06_ev": 1.52, "above_valence_edge_in_r2scan_ev": 2.14}, {"charges": "−1/−2", "above_valence_edge_in_hse06_ev": 3.49, "below_conduction_edge_in_hse06_ev": 0.78, "above_valence_edge_in_r2scan_ev": 2.64}], "vertical_levels": [{"from_charge": "+2", "to_charge": "+1", "above_valence_edge_in_hse06_ev": 2.48, "below_conduction_edge_in_hse06_ev": 1.79}, {"from_charge": "+1", "to_charge": "+2", "above_valence_edge_in_hse06_ev": 0.28, "below_conduction_edge_in_hse06_ev": 3.99}, {"from_charge": "+1", "to_charge": "0", "above_valence_edge_in_hse06_ev": 2.9, "below_conduction_edge_in_hse06_ev": 1.37}, {"from_charge": "0", "to_charge": "+1", "above_valence_edge_in_hse06_ev": 1.06, "below_conduction_edge_in_hse06_ev": 3.21}, {"from_charge": "0", "to_charge": "−1", "above_valence_edge_in_hse06_ev": 3.48, "below_conduction_edge_in_hse06_ev": 0.78}, {"from_charge": "−1", "to_charge": "0", "above_valence_edge_in_hse06_ev": 1.97, "below_conduction_edge_in_hse06_ev": 2.3}, {"from_charge": "−1", "to_charge": "−2", "above_valence_edge_in_hse06_ev": 4.21, "below_conduction_edge_in_hse06_ev": 0.06}, {"from_charge": "−2", "to_charge": "−1", "above_valence_edge_in_hse06_ev": 2.77, "below_conduction_edge_in_hse06_ev": 1.5}], "u_by_charge_in_hse06_ev": {"+1": 0.6, "0": 0.87, "−1": 0.74}, "states_in_hse06": [{"charge": "+2", "unpaired_electrons": 2, "carriers": "on or beside the defect", "lowest_of_the_charges_tried_at_fermi_levels": "below 1.28 eV", "formation_energy_in_r2scan_ev": 5.14, "correction_included_in_hse06_ev": 0.25, "bonds_of_the_added_Ru": "O at 1.74, O at 1.75, O at 1.84, O at 1.93, O at 1.94 Å", "atoms_with_most_spin": [{"atom": "Ru108", "spin": 1.18}, {"atom": "O71", "spin": 0.27, "from_the_added_atom_angstrom": 1.7, "bonds": "Ru at 1.75, Ti at 2.15, Ti at 2.43 Å"}, {"atom": "O37", "spin": 0.15, "from_the_added_atom_angstrom": 1.7, "bonds": "Ru at 1.74, Ti at 2.15, Ti at 2.67 Å"}, {"atom": "O14", "spin": 0.14, "from_the_added_atom_angstrom": 1.9, "bonds": "Ru at 1.93, Ti at 1.94, Ti at 2.03 Å"}], "other_minima": [{"uncorrected_energy_over_this_in_hse06_ev": 0.13, "unpaired_electrons": 2}, {"uncorrected_energy_over_this_in_hse06_ev": 0.58, "unpaired_electrons": 0}], "unpaired_electrons_tried_in_either_method": [0, 2], "starts": {"HSE06": 3, "r²SCAN": 16}, "largest_force_ev_per_angstrom": 0.038, "relaxed_positions_of_atoms_that_moved_over_0.15_angstrom": {"O6": [2.34, 3.72, 6.18], "O9": [0.76, 9.76, 0.2], "O14": [10.79, 5.15, 2.05], "O24": [3.74, 6.57, 5.04], "O35": [2.29, 6.32, 6.85], "O37": [1.54, 7.18, 3.43], "O40": [3.51, 10.12, 10.13], "O41": [3.18, 4.81, 3.55], "O54": [5.28, 7.44, 3.08], "O55": [7.72, 7.65, 2.14], "O56": [1.26, 7.92, 8.98], "O63": [3.28, 2.89, 8.91], "O67": [8.54, 7.79, 5.34], "O70": [10.4, 8.94, 2.61], "O71": [9.32, 6.46, 3.62], "Ti79": [7.21, 7.64, 3.85], "Ti87": [0.38, 3.32, 6.27], "Ti97": [4.0, 4.94, 0.98], "Ti104": [2.34, 5.22, 5.06], "Ru108": [10.58, 7.01, 2.53]}}, {"charge": "+1", "unpaired_electrons": 3, "carriers": "on or beside the defect", "lowest_of_the_charges_tried_at_fermi_levels": "above 1.28 eV and below 1.88 eV", "formation_energy_in_r2scan_ev": 5.91, "correction_included_in_hse06_ev": 0.07, "bonds_of_the_added_Ru": "O at 1.84, O at 1.89, O at 1.94, O at 1.94, O at 1.97, O at 2.20 Å", "atoms_with_most_spin": [{"atom": "Ru108", "spin": 1.99}, {"atom": "O37", "spin": 0.31, "from_the_added_atom_angstrom": 1.8, "bonds": "Ru at 1.84, Ti at 1.99 Å"}, {"atom": "O71", "spin": 0.17, "from_the_added_atom_angstrom": 1.9, "bonds": "Ru at 1.89, Ti at 1.92, Ti at 2.05 Å"}, {"atom": "O14", "spin": 0.13, "from_the_added_atom_angstrom": 1.9, "bonds": "Ru at 1.94, Ti at 1.96, Ti at 2.02 Å"}], "other_minima": [{"uncorrected_energy_over_this_in_hse06_ev": 0.05, "unpaired_electrons": 3}, {"uncorrected_energy_over_this_in_hse06_ev": 0.31, "unpaired_electrons": 1}], "unpaired_electrons_tried_in_either_method": [1, 3], "starts": {"HSE06": 3, "r²SCAN": 11}, "largest_force_ev_per_angstrom": 0.039, "relaxed_positions_of_atoms_that_moved_over_0.15_angstrom": {"O6": [2.34, 3.7, 6.15], "O20": [3.56, 6.66, 1.35], "O24": [3.71, 6.62, 4.96], "O35": [2.35, 6.26, 6.85], "O37": [1.31, 7.22, 3.3], "O40": [3.6, 10.19, 10.12], "O41": [3.19, 4.79, 3.54], "O63": [3.28, 2.92, 8.91], "Ti104": [2.33, 5.22, 5.02]}}, {"charge": "0", "unpaired_electrons": 2, "carriers": "on or beside the defect", "lowest_of_the_charges_tried_at_fermi_levels": "above 1.88 eV and below 2.75 eV", "formation_energy_in_r2scan_ev": 7.28, "bonds_of_the_added_Ru": "O at 1.93, O at 1.95, O at 1.98, O at 2.00, O at 2.05, O at 2.07 Å", "atoms_with_most_spin": [{"atom": "Ru108", "spin": 1.47}, {"atom": "O14", "spin": 0.11, "from_the_added_atom_angstrom": 2.0, "bonds": "Ru at 1.95, Ti at 1.97, Ti at 1.98 Å"}], "other_minima": [{"uncorrected_energy_over_this_in_hse06_ev": 0.22, "unpaired_electrons": 2}, {"uncorrected_energy_over_this_in_hse06_ev": 0.48, "unpaired_electrons": 0}, {"uncorrected_energy_over_this_in_hse06_ev": 0.54, "unpaired_electrons": 4}], "unpaired_electrons_tried_in_either_method": [0, 2, 4], "starts": {"HSE06": 4, "r²SCAN": 13}, "largest_force_ev_per_angstrom": 0.014}, {"charge": "−1", "unpaired_electrons": 1, "carriers": "on or beside the defect", "lowest_of_the_charges_tried_at_fermi_levels": "above 2.75 eV and below 3.49 eV", "formation_energy_in_r2scan_ev": 9.41, "correction_included_in_hse06_ev": -0.02, "bonds_of_the_added_Ru": "O at 1.95, O at 2.01, O at 2.05, O at 2.05, O at 2.14, O at 2.14 Å", "atoms_with_most_spin": [{"atom": "Ru108", "spin": 0.78}], "other_minima": [{"uncorrected_energy_over_this_in_hse06_ev": 0.24, "unpaired_electrons": 3}], "unpaired_electrons_tried_in_either_method": [1, 3, 5], "starts": {"HSE06": 2, "r²SCAN": 13}, "largest_force_ev_per_angstrom": 0.027, "relaxed_positions_of_atoms_that_moved_over_0.15_angstrom": {"O30": [0.49, 7.11, 0.6], "O37": [1.47, 7.19, 3.47]}}, {"charge": "−2", "unpaired_electrons": 0, "carriers": "on or beside the defect", "lowest_of_the_charges_tried_at_fermi_levels": "above 3.49 eV", "formation_energy_in_r2scan_ev": 12.05, "correction_included_in_hse06_ev": 0.03, "bonds_of_the_added_Ru": "O at 2.05, O at 2.08, O at 2.10, O at 2.11, O at 2.13, O at 2.17 Å", "other_minima": [{"uncorrected_energy_over_this_in_hse06_ev": 0.3, "unpaired_electrons": 2, "carriers": "some trapped elsewhere in the film"}, {"uncorrected_energy_over_this_in_hse06_ev": 0.54, "unpaired_electrons": 4, "carriers": "some trapped elsewhere in the film"}], "unpaired_electrons_tried_in_either_method": [0, 2, 4], "starts": {"HSE06": 3, "r²SCAN": 13}, "largest_force_ev_per_angstrom": 0.037, "relaxed_positions_of_atoms_that_moved_over_0.15_angstrom": {"O30": [0.5, 7.13, 0.62], "O37": [1.48, 7.19, 3.5], "O55": [8.0, 7.53, 2.03], "O67": [8.48, 7.87, 5.47], "O70": [10.32, 9.27, 2.64], "O71": [8.92, 6.21, 3.92]}}]}